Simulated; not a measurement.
{"formula": "P2Se5", "space_group": "P2_1/c", "property": "an insulator's band gap by Slater's half-occupation idea, a semilocal stand-in for GW", "method": {"name": "the DFT-1/2 method, starting from the crystal as relaxed in r²SCAN+rVV10", "program": "VASP 6.6.1; Quantum ESPRESSO 7.5 for the free atoms' tabulated potentials", "run_in": "PBEsol-1/2", "in_general": "Ferreira, Marques and Teles's method (2008) adds to PBEsol the change in an atom's potential on losing half an electron, cut off to give the widest gap. It is self-consistent, without spin–orbit coupling. Against Tran and Blaha's measured gaps (2017), ours average 0.3 eV too wide for 32 semiconductors (at worst 1.0), and too narrow for five wide-gap oxides (0.5), seven wide-gap halides (1.0), and copper(I) oxide and halides (0.9). Quantum ESPRESSO's atomic code gives that change in the potential, and VASP the levels. Our own scripts trim the change, add it to the PAW data, choose the shells and radii, and find the band edges.", "caveats": ["Its base functional and its rule for d shells were kept here partly because the alternatives overshot measured gaps further, and this crystal may have been among those compared."]}, "caution": "Some of these results are doubtful; see the notes after them.", "structure": {"cell": {"a": 6.954, "b": 20.427, "c": 5.768, "beta": 113.88}, "sites": [["P", "4e", 0.2228, 0.0475, 0.2989], ["P", "4e", 0.2289, 0.1661, 0.7131], ["Se", "4e", 0.0563, 0.692, 0.1417], ["Se", "4e", 0.0667, 0.6058, 0.432], ["Se", "4e", 0.2303, 0.055, 0.693], ["Se", "4e", 0.4906, 0.6916, 0.872], ["Se", "4e", 0.4885, 0.6053, 0.157]], "relaxed_in": "r²SCAN+rVV10", "starting_structure": "a measured one from the Crystallography Open Database"}, "values": {"band_gap_in_PBEsol-1/2_in_eV": 1.24, "excess_of_the_least_direct_gap_over_the_band_gap_in_PBEsol-1/2_in_eV": 0}, "notes_on_the_results": {"notes": ["Band gap in PBEsol-1/2, by VASP, on the structure that r²SCAN+rVV10 gave: 1.24 eV, direct, at a point near k = (0, 0, 0.45). Here k is in the reciprocal axes of the conventional cell.", "In plain PBEsol, the valence top's projection on the atoms' orbitals is 93% Se p. A quarter of an electron was taken from Se 4p, since its atoms are bonded to corrected atoms and share the hole with them.", "The radius was scanned on a coarser k-mesh, where plain PBEsol gives a gap of 1.08 eV. With Se 4p's potential cut off at 1.66, 1.94 and 2.27 Å, the gap is 1.24, 1.24 and 1.18 eV, so 1.82 Å was taken, at the peak of a curve through those.", "With the correction, the projection is 93% Se p at the valence top, and 72% Se p and 11% P s at the conduction bottom. Both edges have much Se p in them. The correction lowers all of a shell's orbitals alike, so the method is unreliable for such a gap.", "Band gap in r²SCAN+rVV10 itself, by our DFT code in the ground state: 1.34 eV, indirect, from a point near k = (0.04, 0.01, −0.45) to a point near k = (0.07, 0.01, 0.4)."], "on_the_method": {"caveats": ["With the correction, the projection is 93% Se p at the valence top, and 72% Se p and 11% P s at the conduction bottom. Both edges have much Se p in them. The correction lowers all of a shell's orbitals alike, so the method is unreliable for such a gap."]}}, "run_times": {"this_calculation": ["VASP, PBEsol-1/2 ground state and band-edge search, with the coarser runs that choose the correction (28 atoms, 16 k-points): 18 min on 16 vCPUs (AMD EPYC)."]}}